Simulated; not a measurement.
{"formula": "Y4W2Si3C3", "space_group": "C2/c", "property": "electric field gradients and quadrupole couplings", "method": {"name": "r²SCAN", "program": "dft", "known_error": "In our tests on 74 crystals, 83 quadrupole couplings of various elements lay typically 10% from the measured ones, and within 25% four times in five, though small ones can be far off."}, "notes": ["The gradients are for atoms at rest. Vzz is the tensor's principal value of largest size. A site's number counts its element's sites in the structure's order.", "Spin–orbit coupling is left out, which can move the gradients at and beside W. In our tests it moved some heavy elements' by next to nothing, and Bi's in Bi₂Se₃ by over half.", "We haven't compared a gradient at W with measurement, so the known error doesn't cover it."], "caution": "Some of these results are doubtful; see the notes after them.", "structure": {"cell": {"a": 10.14, "b": 5.932, "c": 13.765, "beta": 104.59}, "sites": [["Y", "8f", 0.1186, 0.0736, 0.1063], ["Y", "8f", 0.2086, 0.0906, 0.3934], ["W", "8f", 0.0644, 0.41, 0.9232], ["Si", "4e", 0, 0.819, 0.25], ["Si", "8f", 0.1196, 0.4686, 0.2477], ["C", "4c", 0.25, 0.25, 0], ["C", "8f", 0.0744, 0.277, 0.4999]], "relaxed_in": "r²SCAN", "starting_structure": "a calculated one from the Open Quantum Materials Database"}, "values": {"sites": {"Y1": {"Vzz_1e21_V_per_m2": 3.65, "asymmetry": 0.97}, "Y2": {"Vzz_1e21_V_per_m2": -3.01, "asymmetry": 0.89}, "W": {"Vzz_1e21_V_per_m2": 8.93, "asymmetry": 0.82}, "Si1": {"Vzz_1e21_V_per_m2": -4.05, "asymmetry": 0.79}, "Si2": {"Vzz_1e21_V_per_m2": -4.29, "asymmetry": 0.52}, "C1": {"Vzz_1e21_V_per_m2": -0.9, "asymmetry": 0.36, "Vzz_axis": "towards a neighbouring W"}, "C2": {"Vzz_1e21_V_per_m2": -0.69, "asymmetry": 0.34, "Vzz_axis": "at 41° to its shortest bond (to W)"}}}, "ground_state": {"method": "r²SCAN", "program": "dft", "energy_above_hull_meV_per_atom": 66, "magnetic_order": "none"}, "notes_on_the_results": {"notes": ["By Löwdin's projections, C1's p orbital along the axis of Vzz holds 1.16 electrons, and the two across it 1.12 each on average; C2's p orbital along the axis of Vzz holds 1.16 electrons, and the two across it 1.11 each on average. These counts move charge from anions to cations, so they compare only between sites with like neighbours, and to about 0.03 electron. In our tests an imbalance of under 0.2 electron followed the gradient poorly.", "At Y1, Y2, W, Si1 and Si2, a coarser mesh of k-points may change the gradient by up to a quarter, or by 0.04 × 10²¹ V/m² where it is small.", "Where the asymmetry is near 1, Vzz's sign and axis say little."]}, "run_times": {"this_property": ["r²SCAN single point with electric field gradients, 2 runs (24 atoms): 10 s (243 k-points) and 20 s (484 k-points) on 16 vCPUs (AMD EPYC).", "r²SCAN single point (24 atoms, 243 k-points): 44 s on 16 vCPUs (Intel Xeon).", "Together these used 20 vCPU-minutes."]}}